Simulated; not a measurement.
{"formula": "Ba2TiSnO6", "space_group": "Fm-3m", "property": "point defect", "of": {"defect": "interstitial H"}, "method": {"name": "r²SCAN supercell at one k-point, searched from several starting structures in PBEsol, relaxed in VASP, given its energies by single points in our DFT code, corrected for its size, and set against HSE06's band edges", "program": "VASP 6.6.1 for the supercells' structures, with our DFT code for their energies, our DFT code for the band edges and the permittivity, and pydefect 0.10.1 for the correction", "known_error": "This sort of defect wasn't checked systematically, but donors' levels deeper than 0.1 eV were 0.4 eV from measured ones on average, and anion vacancies' 0.6 eV; formation energies were 0.5 eV off for Schottky and Frenkel pairs, nearly all in halides, and a like calculation of neutral oxygen vacancies was 0.8 eV off. All those tests but the oxygen vacancies' had VASP's energies for the supercells, and not our DFT code's. The cells weren't relaxed again in our DFT code, which would usually change the energies only slightly. A capture's relaxation and emission peak are more sensitive to that."}, "notes": ["Charges from +1 to −1 were calculated, in a supercell of 60 atoms whose images lie 9.9 Å apart. There, at one mean-value k-point, away from Γ, VASP relaxed ten defect structures with PBEsol, and then, with r²SCAN, the best at each charge that the defect held. A relaxation stops, often at its first step in the second functional, once it is predicted to gain under 4 meV more in the first or 8 meV in the second, and that gain is counted. One that runs out of steps may have up to 50 meV left. The size correction (after Kumagai and Oba) uses a static permittivity of 30.", "Only its likeliest places were calculated, so a lower one may have been missed. Only the nearest neighbours are listed, so longer bonds may be left out. In such a compound of Ti, HSE06's gap may be too wide as well as too narrow, and the levels' depths err with it. The edges' error also passes into the formation energies of charged states, and of those with a shallow or localised carrier.", "The remaining notes are on the crystal's structure and ground state.", "In a wide-gap oxide of Ti, V, Nb, Ta, Mo or W, the gap in r²SCAN is typically 0 to 15% below the measured edge of absorption, by our tests."], "structure": {"cell": {"a": 8.124}, "sites": [["Ba", "8c", 0.25, 0.25, 0.25], ["Ti", "4a", 0, 0, 0], ["Sn", "4b", 0.5, 0.5, 0.5], ["O", "24e", 0.2441, 0, 0]], "relaxed_in": "r²SCAN", "starting_structure": "a calculated one from the Alexandria database"}, "values": {"host_band_gap_eV": 4.48, "stable_charges": [1, 0], "further_charges_may_be_stable": true, "transition_levels": [{"charges": "+1/0", "above_valence_band_eV": 3.64, "below_conduction_band_eV": 0.84, "kind": "electron localised at the defect"}], "formation_energy_with_fermi_level_at_valence_band_top_eV": {"+1": -1.45, "0": 2.19, "-1": 6.87}, "formation_energy_with_fermi_level_in_mid_gap_eV": 0.79, "growth_for_these_energies": {"favours_the_defect": "most", "chemical_potentials_from_elements_at_0_K_eV": {"H": -0.71}, "in_equilibrium_with": ["H₂ gas at 1000 K and 1 bar"]}, "unpaired_electrons": {"+1": 0, "0": 1}, "capture_of_a_carrier": {"charge_before": 0, "captures": "hole", "zero_phonon_line_eV": 3.64, "relaxation_energy_eV": 0.86, "mean_phonon_energy_meV": 84, "huang_rhys_factor": 10.1, "classical_barrier_to_nonradiative_capture_eV": 2.26, "emission_peak_if_radiative_eV": 2.78, "emission_width_at_300_K_eV": 0.66}}, "ground_state": {"method": "r²SCAN", "program": "our DFT code", "energy_above_hull_meV_per_atom": 0, "magnetic_order": "none"}, "notes_on_the_results": {"notes": ["Aligned by the mean electrostatic potential, HSE06's valence-band top lies 0.78 eV below r²SCAN's, and its conduction-band bottom 0.34 eV above r²SCAN's, whose gap is 3.37 eV with the supercell's settings. These values leave out spin–orbit coupling, which hardly changes the ground state's gap. Unless it is said below, a deep level stays put while those edges move, so its depth changes by that edge's shift.", "The formation energies and levels are from single points in our DFT code with r²SCAN, at the same k-point, on the structures that VASP relaxed: the perfect cell's and the defect's at charges of +1, 0 and −1, and also as the trapped electron distorts it. The elements' energies are our DFT code's too, as the chemical potentials are. The structures, the spins, the orbitals that decide which states count and the relaxation that follows a capture are VASP's. So are r²SCAN's own gap and band edges above, and the energy by which the perfect crystal traps a carrier, which therefore compares only roughly with the energies here.", "At the level (+1/0) the electron is localised on a single Ti (one with 6 O neighbours). Its energy is taken from the orbital that it fills, in the distorted cell with that orbital empty, since r²SCAN would spread it out, and moves with the conduction-band bottom from r²SCAN to HSE06. It isn't known whether the defect can turn negative, since no starting structure put a second electron into the first one's distortion.", "At a charge of +1, it has 1 O at 0.99 Å. At a charge of 0 the defect has the localised electron. 85% of its orbital is on one Ti. The Ti's 6 bonds to O, of 1.83 to 2.21 Å, change by between −0.04 and +0.13 Å.", "At a charge of 0 the defect can capture a hole from the valence-band top, which frees 3.64 eV. The atoms then move, by 1.5 amu^½ Å in mass-weighted distance, and give 0.86 eV to phonons, so the emission peaks at 2.78 eV. Of that relaxation, 0.32 eV is the correction for the cell's size, mostly for the ions' polarisation beyond it. The motion and its forces are only those within the cell. By the forces that set off that motion, the phonons' mean energy is 84 meV, and so the Huang–Rhys factor is 10. That makes the band 0.63 eV wide at half its height in the cold, and 0.66 eV at 300 K. The two states' parabolas cross 2.3 eV up, which is the classical barrier to capture without light. Any error in HSE06's gap passes into these energies. Stiff modes rule the phonons' mean energy, so the Huang–Rhys factor is a lower bound. The hole is taken from its band's edge, though by this method it first traps itself in this crystal, by 0.24 eV, which would lower the zero-phonon line by as much. In our tests in GaN, this method's emission peaks were 0.15 to 0.9 eV too low.", "In r²SCAN the lowest state at a charge of −1 came from the proton's own structure, and lies 0.11 eV below the best from the other starting structures. From +1 to that state the H stays bonded to O, and one Sn–O bond lengthens from 2.11 to 2.43 Å.", "By this method an electron also traps itself in the perfect crystal, by 0.59 eV, so no more than the rest of its depth binds it to the defect.", "H₂ is taken as no richer than at 1000 K and 1 bar, and all else is at 0 K. Steam and hydrogen's other gaseous compounds are counted only as solids at 0 K, so in a crystal that hydrogen reduces easily the true formation energy is higher. With the Fermi level less than 1.45 eV above the valence-band top its energy is below zero, so it would form until it had pushed the Fermi level back."]}, "run_times": {"this_property": ["Our DFT code, HSE06 single point (10 atoms, 4×4×4 k-mesh): 8 s on 16 vCPUs (AMD EPYC).", "Our DFT code, r²SCAN single point with band energies (10 atoms, 5×5×5 k-mesh, bands at 4 k-points): 8 s on 4 vCPUs (Intel Xeon).", "Our DFT code, r²SCAN DFPT Γ-point phonons, permittivity and Born charges with their ground state (10 atoms, 4×4×4 k-mesh, further k-points of its own for the field's response): 24 s on 4 vCPUs (AMD EPYC).", "pydefect, finite-size charge corrections, 16 runs: 1 to 4 s each on 4 vCPUs, summing to 37 s.", "Our DFT code, r²SCAN single point, 5 runs (1 k-point): from 5 s (60 atoms) to 45 s (61 atoms, spin-polarised) on 4 vCPUs (Intel Xeon), summing to 2.0 min.", "Our DFT code, r²SCAN single point with band energies (10 atoms, 5×5×5 k-mesh, bands at 16 k-points): 13 s on 4 vCPUs (Intel Xeon).", "Its runs, timed or not, include those on the perfect crystal, and any on an element, but not those behind its hull of competing phases."]}}